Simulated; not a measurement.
{"formula": "DySI", "space_group": "Pmmn", "property": "surface energy and band edges", "of": {"face": "(0 1 3)", "termination": "I, with Dy at 1.91 Å, I at 2.65 Å, S at 3.45 Å, S at 3.63 Å and Dy at 4.55 Å beneath it as cut"}, "method": {"name": "r²SCAN+rVV10 on a slab, with HSE06 for the band edges that are marked so", "program": "our DFT code", "known_error": "In our tests on ten faces, ionisation energies were on average 0.4 eV off in HSE06 and 0.8 in r²SCAN, and up to 1.1 and 1.7 too low (MgO), and seven faces' affinities 0.3 and 0.4 eV off on average, and up to 0.9 and 1.2; the surface energy is untested."}, "notes": ["Layers, chains or molecules can stay where the learned potential left them, with forces under the limit, so the outer atoms' moves are unsure.", "The cut isn't flat, but goes round some atoms.", "The cut breaks 2.6 Dy–S (2.70 Å) bonds per nm², for the two new faces together.", "The band edges leave out the 4f levels of Dy, which may really lie in the gap and set the ionisation energy or the affinity.", "The slab is bare and stoichiometric. A learned potential (PET-OMat) chose its cut and starting positions, from which r²SCAN+rVV10 relaxed it, with its middle held. A reconstruction may have been missed.", "The remaining notes are on the crystal's structure and ground state.", "Dy is calculated as trivalent, with its 4f electrons held in the core, so their moment and levels are left out. Its PAW file is pslibrary's, regenerated with an added f projector that was set by agreement with VASP.", "The gap in r²SCAN+rVV10 is usually too narrow, but the 4f levels that are left out, above all Pr's and Tb's, can really lie inside a wide gap, and make the real one narrower still.", "With spin–orbit coupling a gap in r²SCAN+rVV10 is usually too narrow, so it needn't be nearer the real one than the gap without.", "The ground state's values with spin–orbit coupling are our DFT code's without it, plus the changes that VASP finds in r²SCAN, since our DFT code can't add it with our PAW files that hold 4f electrons in the core."], "caution": "The crystal's structure or ground state is in some doubt; see the notes after the results.", "structure": {"origin_choice": 2, "cell": {"a": 4.158, "b": 5.33, "c": 9.15}, "sites": [["Dy", "2a", 0.25, 0.25, 0.1219], ["S", "2b", 0.25, 0.75, 0.0717], ["I", "2b", 0.25, 0.75, 0.6379]], "relaxed_in": "r²SCAN+rVV10", "starting_structure": "a calculated one from the Materials Project", "slab": {"atoms": 42, "thickness_A": 18.5, "surface_cell": {"a": 4.16, "b": 18.42, "gamma": 90.0}}}, "values": {"surface_energy_J_per_m2": 0.29, "ionisation_energy_eV": 6.64, "electron_affinity_eV": 3.72, "ionisation_energy_hse06_eV": 6.98, "electron_affinity_hse06_eV": 3.5, "gap_at_face_eV": 2.93, "tensile_surface_stress_averaged_over_directions_N_per_m": 0.2, "outer_atoms_move_out_from_slab_middle_A": {"I": 0.05}}, "ground_state": {"method": "r²SCAN+rVV10", "program": "our DFT code", "energy_above_hull_meV_per_atom": 0, "magnetic_order_without_4f_moments": "none"}, "notes_on_the_results": {"notes": ["The values leave out spin–orbit coupling, which takes the crystal's gap from 2.93 to 2.75 eV, and can move both band edges.", "Another cut of this face gives 0.28 J/m².", "The remaining notes are on the crystal's structure and ground state.", "The ground state's band edges weren't searched for again with spin–orbit coupling, so its gap with that may be too wide."]}, "run_times": {"this_property": ["The learned potential PET-OMat, first guess at the structure, which DFT may not use (6 atoms): 11 s on 4 vCPUs (AMD EPYC).", "The learned potential PET-OMat, screening and relaxations of candidate slabs, 2 runs (at most 128 atoms): 50 s (1 face) and 85 s (12 faces) on 16 vCPUs (AMD EPYC).", "Our DFT code, r²SCAN+rVV10 relaxation in a fixed cell, 6 runs (cell with vacuum): from 6 s (12 atoms, 16 k-points, 4 steps) to 75 s (42 atoms, 4 k-points, 4 steps) on 16 vCPUs (Intel Xeon), summing to 4.2 min.", "Our DFT code, r²SCAN+rVV10 single point, 7 runs: from 10 s (6 atoms, 60 k-points) to 47 s (30 atoms, 3 k-points, cell with vacuum) on 4 vCPUs (Intel Xeon), summing to 3.0 min.", "Our DFT code, r²SCAN+rVV10 single point, 4 runs (10 k-points, cell with vacuum): from 18 s (42 atoms) to 39 s (30 atoms) on 16 vCPUs, summing to 2.1 min.", "Our DFT code, r²SCAN+rVV10 single point with band energies, 3 runs (cell with vacuum): from 23 s (18 atoms, 20 k-points, bands at 33 k-points) to 75 s (42 atoms, 10 k-points, bands at 15 k-points) on 16 vCPUs (Intel Xeon), summing to 2.7 min.", "Our DFT code, r²SCAN+rVV10 single point with band energies, 2 runs (6 atoms, bands at 1 k-point): 7 s (40 k-points) and 8 s (64 k-points) on 4 vCPUs (Intel Xeon).", "Our DFT code, HSE06 single point with band energies (6 atoms, 64 k-points, bands at 4 k-points): 85 s on 16 vCPUs (AMD EPYC).", "Our DFT code, HSE06 single point, 3 runs (cell with vacuum): from 2.5 min (12 atoms, 9 k-points) to 23 min (30 atoms, 3 k-points) on 16 vCPUs (Intel Xeon), summing to 38 min.", "Together these used 14 vCPU-hours.", "These runs were for 3 cuts of its faces together."]}}